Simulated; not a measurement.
{"formula": "Mo0.233Ta0.767B", "space_group": "Cmcm", "property": "random alloy", "of": {"alloy": "Mo1-xTaxB", "x": 0.767}, "method": {"name": "r²SCAN on a special quasirandom cell of 60 atoms, at 0 K and without the entropy of mixing", "program": "The DFT code, and icet 4.0 for the arrangement", "known_error": "We have no test on such alloys, and in our tests on eight alloys of two metals, the mixing energy missed the measured or fitted one by 17 meV per atom on average, and by 48 in Cu–Au."}, "notes": ["Neither end member was found to have moments, and the cell was calculated without spin.", "The formation energy is relative to bcc Ta, bcc Mo and α-rhombohedral B."], "values": {"mixing_energy_meV_per_atom": 1.9, "interaction_parameter_eV_per_shared_site": 0.021, "formation_energy_eV_per_atom": -0.796, "density_g_per_cm3": 12.97, "volume_Å3_per_atom": 11.01, "volume_above_vegards_law_percent": 0.0}, "structure": {"cell": {"a": 3.256, "b": 8.621, "c": 3.137}, "sites": [[{"Mo": 0.233, "Ta": 0.767}, "4c", 0, 0.1453, 0.25], ["B", "4c", 0, 0.4398, 0.25]], "relaxed_in": "r²SCAN", "starting_structure": "one between the relaxed MoB and TaB, both begun in the structure of MoB, which is a calculated one from the Materials Project"}, "ground_state": {"method": "r²SCAN", "program": "dft", "energy_above_hull_meV_per_atom": 7}, "notes_on_the_results": {"notes": ["Among measured and predicted phases the hull is of TaB (Cmcm) and TaMoB2 (Amm2), and lies 5 meV per atom below the end members in this structure, from which the mixing energy is taken.", "The mixing energy takes the end members on the cell's own k-points, and would be 1.9 meV per atom with them on their usual meshes. In our tests on small cells of metals, the k-points left errors of up to 4 meV per atom in the mixing energy.", "The structure is the supercell's average, in MoB's symmetry, and the atoms lie up to 0.03 Å from its sites. A learned potential took the relaxation's first steps, and DFT finished it."]}, "run_times": {"this_property": ["r²SCAN single point, 4 runs (4 atoms): from 5 s (200 k-points, spin-polarised) to 6 s (768 k-points, light settings) on 4 vCPUs (AMD EPYC), summing to 22 s.", "r²SCAN relaxation (4 atoms, 864 k-points, 7 steps): 8 s on 4 vCPUs (AMD EPYC).", "r²SCAN relaxation (4 atoms, 5,400 k-points, 7 steps): 11 s on 16 vCPUs (AMD EPYC).", "r²SCAN single point with band energies (4 atoms, 1,080 k-points, bands at 807 k-points): 6 s on 4 vCPUs (AMD EPYC).", "The learned potential PET-MAD, first guess at the structure, which DFT may not use (4 atoms): 11 s on 4 vCPUs (AMD EPYC).", "r²SCAN single point, 6 runs (4 atoms): from 6 s (672 k-points, light settings) to 24 s (2,250 k-points) on 4 vCPUs (AMD EPYC), summing to 77 s.", "r²SCAN single point (60 atoms, 150 k-points): 2.4 min on 16 vCPUs (AMD EPYC).", "r²SCAN relaxation (4 atoms, 864 k-points, 4 steps): 10 s on 4 vCPUs (AMD EPYC).", "r²SCAN relaxation, 2 runs: 13 s (4 atoms, 4,480 k-points, 6 steps) and 1.9 min (60 atoms, 4×4×4 k-mesh, 5 steps) on 16 vCPUs (AMD EPYC).", "r²SCAN single point with band energies (4 atoms, 972 k-points, bands at 704 k-points): 12 s on 4 vCPUs (AMD EPYC).", "The learned potential PET-MAD, relaxations of the shaken end members, with the choice of their supercell (60 atoms): 32 s on 4 vCPUs (AMD EPYC).", "icet and the learned potential PET-MAD, search for a special quasirandom structure, and its relaxation to start DFT from (60 atoms): 31 s on 4 vCPUs (AMD EPYC).", "Together these used 89 vCPU-minutes.", "Its runs, timed or not, include those on its pure end members."]}}